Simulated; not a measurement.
{"fragment": "SiCl2CH2CHCH2", "formula": "SiC3H5Cl2", "face": "CoSi₂(110)", "about": "Part of a network of reactions for the thermal atomic layer deposition of CoSi2 on itself. The slab was cut from the crystal at rev-vdW-DF2's lattice (a = 5.349 Å), and is 7.6 Å thick, with its lowest 60% of atoms held and Co and Si outermost. In rev-vdW-DF2 its surface energy is 16% above that of the lowest face that was tried, (111), at chemical potentials midway between those of the film's equilibria with its two neighbouring solids. In rev-vdW-DF2's tests of this slab with Cl, CO and an adatom, a finer k-mesh than the energies' moved an energy of adsorption by up to 0.03 eV (1.8%), a wider cell (where the site was the same) by 0.02 eV (1.3%), and more held layers by 0.03 eV (1.8%), where the percentages are of those energies' mean size.", "method": "Plane-wave PAW DFT. rev-vdW-DF2 made the structures and vibrations, from starts that learned potentials proposed, and r²SCAN+rVV10, optB88-vdW and RPBE are single points on those structures. optB88-vdW is close kin to rev-vdW-DF2, so their agreement shows little, and RPBE has no dispersion, so it binds large fragments too weakly. A star marks what is adsorbed. Each fragment is alone in its cell on a clean face, where a film that grows is crowded and rough. Energies are electronic, with no zero-point energy unless they say so. The slab is Co30Si60, with its lowest 54 atoms held, in a cell of 1.21 nm² by 25 Å, with a dipole correction. Its k-mesh is 2×2 shifted for structures and 3×3 shifted for energies, which are extrapolated from a Gaussian smearing of 0.2 eV. Each energy had a search for lower electronic states. rev-vdW-DF2's also tested for a magnet, and the other methods have spin only where it found one. Free molecules and solids were relaxed in rev-vdW-DF2 too, in cells and meshes of their own, and each method has one cutoff for them and the slab. Atoms count as bonded within 1.22 times the sum of their covalent radii plus 0.1 Å, and hollows of different stacking aren't told apart. Wavenumbers are with the slab held still, so by the reduced mass the stretch of a bond to one of its atoms is too low, by up to about half where that atom is much the lighter.", "search": "The learned potential PET-MAD relaxed 112 starts, which were made by docking it at random sites. It then tried 96 changes to the lowest. Another learned potential relaxed 144 more starts. DFT relaxed 5 of the proposed structures.", "known_errors": ["Against 9 binding energies of H, O and small molecules on Ru, Rh and Ir, derived from measurements, the mean absolute error was 0.33 eV (29% of the mean size) in rev-vdW-DF2, 0.49 (43%) in r²SCAN+rVV10, 0.33 (29%) in optB88-vdW and 0.29 (25%) in RPBE. In rev-vdW-DF2, all of them were too strong. RPBE's error is mostly that of NH₃ and two alkanes, which it binds too weakly or not at all. In rev-vdW-DF2, 7 differences between them of over 0.2 eV (0.61 on average) were 25% off, and 100% had the right sign. So rev-vdW-DF2 missed our pass mark (0.2 eV and 25%, with differences under 50% off and 85% right in sign). Trends between faces are barely tested. No measured case had a halogen, a precursor or a large ligand, or was on Mo or a compound.", "A random 75 early fragments were searched again, about three times as hard and from another seed. In rev-vdW-DF2 that found a state over 0.1 eV lower (3% of a mean formation energy) in 6 of them, by at most 0.8 eV. The larger ones among them had had about 50 to 65 starts on PET-MAD, where later ones have 112."], "first_starts_that_became_something_else_on_PET-MAD": {"SiClCH2CHCH2* + Cl*": 9, "CH2CHCH2* + SiCl2*": 1, "SiCl2CH2CHCH* + H*": 1}, "formation_energy_eV": {"reaction": "3 CH4(g) + SiH4(g) + 2 HCl(g) → SiCl2CH2CHCH2* + 6.5 H2(g)", "rev-vdW-DF2": -0.84, "r²SCAN+rVV10": -0.78, "optB88-vdW": -0.94, "RPBE": 1.12, "range": "2.06 eV, 224% of their mean size (0.16 eV without RPBE)", "signs": "differ, but only by RPBE's"}, "in_rev-vdW-DF2": {"bonded": "C to 1 Si (×2); Si to 1 Co", "bonds_to_the_slab_Å": {"C1–Si(s)": [1.91], "C4–Si(s)": [1.96], "Si9–Co(s)": [2.23]}, "own_bonds_Å": {"C1–C4": 1.53, "C4–C6": 1.53, "C6–Si9": 1.9, "Si9–Cl10": 2.09, "Si9–Cl11": 2.21}, "bader_charge_e": -1.24, "bader_charges_e": {"C1": -0.65, "C4": -0.56, "C6": -0.65, "Si9": 1.97, "Cl10": -0.75, "Cl11": -0.7}, "work_function_eV": {"clean": 5.09, "with_it": 5.11}, "d_band_centre_of_the_bonded_atoms_when_clean_eV": -1.17, "largest_move_of_a_slab_atom_Å": 0.33, "poses_and_their_eV_above_it_on_the_structures_mesh": [["C to 1 Si (×2); Si to 1 Co", 0.0], ["C to 1 Si (×2); Si to 1 Co", 0.02], ["C to 1 Si (×2); Si to 1 Co", 0.15], ["C to 1 Co (×2); Si to 1 Co and 1 Si", 0.33]], "structure_Å": "C1 0.00 0.00 1.73; H2 0.39 -1.02 1.93; H3 0.45 0.67 2.49; C4 -1.53 0.00 1.79; H5 -1.88 1.04 1.95; C6 -2.11 -0.94 2.85; H7 -3.16 -0.66 3.08; H8 -1.54 -0.91 3.79; Si9 -2.24 -2.70 2.16; Cl10 -3.47 -3.76 3.48; Cl11 -0.29 -3.65 2.57; Si(s) 0.63 0.47 -0.01; Si(s) -2.16 -0.53 0.02; Co(s) -2.71 -2.80 -0.02"}, "run_times": ["a search for a fragment's poses with the learned potential PET-MAD (101 atoms): 1,029 s on 16 vCPUs (AMD EPYC).", "relaxations with a learned potential, and not DFT (101 atoms): 22 s on one shared H100.", "rev-vdW-DF2 relaxation of a slab, 6 runs (90 to 101 atoms): 25 to 493 s each on 16 vCPUs (AMD EPYC, Intel Xeon).", "rev-vdW-DF2 single point on a slab, with a search for lower electronic states, 3 runs (90 to 101 atoms): 59 to 470 s each on 16 vCPUs (AMD EPYC, Intel Xeon).", "r²SCAN+rVV10 single point on a slab, with a search for lower electronic states, 2 runs (90 to 101 atoms): 132 to 487 s each on 16 vCPUs (AMD EPYC, Intel Xeon).", "optB88-vdW single point on a slab, with a search for lower electronic states, 2 runs (90 to 101 atoms): 109 to 154 s each on 16 vCPUs (Intel Xeon).", "RPBE single point on a slab, with a search for lower electronic states, 2 runs (90 to 101 atoms): 38 to 45 s each on 16 vCPUs (AMD EPYC).", "rev-vdW-DF2 force constants of an adsorbate by finite differences in the DFT code, 2 runs (101 atoms): 424 to 558 s each on 16 vCPUs (AMD EPYC)."]}